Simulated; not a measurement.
{"formula": "Cr2MnB2", "space_group": "P4/mbm", "property": "orbital make-up of the electronic states", "method": {"name": "r²SCAN, with Löwdin's projections of the states", "program": "our DFT code", "known_error": "In our tests on 61 crystals, our DFT code and VASP agreed within 0.05 eV on a centre and 1 point on a share nine times in ten, but another choice of orbitals often changes a share by 10 to 60% of itself, and typically moves a centre by 0.1 eV, or by 0.3 for an early metal's d and 0.7 for a metal's p."}, "notes": ["Our DFT code projects the states on free atoms' orbitals, made orthogonal by Löwdin's method, and our own script averages over energy, so counts and shares are approximate.", "A shell's centre is the mean energy of the middle 80% of its filled states, over all its element's atoms, and its marks are the means around their 10% and 90% points. Its count includes its share of the bonds, so a formally empty shell has one too.", "Energies are from the Fermi level, and states are counted down to −12 eV, or −17 for Cr 3d and B 2p. A shell may have gaps between its marks, so its centre is a mean and needn't be a level. Weight in a distant band can pull a mark far out, and the centre too.", "Densities of states are of both spins, and are converged to about 5%, except beside narrow peaks and in dips. Those at the Fermi level are averaged over about 0.1 eV, so beside a steep edge they take in its tail.", "The rest of the states lies in shells that aren't named, such as most elements' outer s, or in no orbital, as between the atoms. Most metals' empty p shells aren't projected on, so their neighbours' counts and shares take in part of that weight.", "The remaining notes are on the crystal's structure and ground state.", "r²SCAN puts the magnetic metals Cr, Fe and Co too low in energy beside many of their compounds, so one that has been made can seem unstable, most of all where that element is among its competing phases.", "r²SCAN can give a metal moments that are too large, or that the real one lacks, and can choose the wrong order."], "values": {"filled_shells": {"Cr 3d": {"electrons_per_atom": 5.2, "centre_eV": -2.67, "lower_mark_eV": -6.0, "upper_mark_eV": -0.5}, "Mn 3d": {"electrons_per_atom": 5.6, "centre_eV": -2.82, "lower_mark_eV": -5.2, "upper_mark_eV": -0.7}, "B 2p": {"electrons_per_atom": 2.6, "centre_eV": -4.67, "lower_mark_eV": -8.3, "upper_mark_eV": -2.4}}, "states_at_the_fermi_level_per_eV_per_atom": 0.31, "mean_states_per_eV_per_atom_in_ranges_from_the_fermi_level": {"−1.5 to 0 eV": 0.58, "−0.3 to 0 eV": 0.53, "0 to 0.3 eV": 0.4, "0 to 1.5 eV": 0.78}, "shares_at_the_fermi_level_percent": {"Cr 3d": 73, "Mn 3d": 21, "B 2p": 4, "the rest": 2}, "states_at_the_fermi_level_per_eV_per_atom_of_its_element": {"Cr 3d": 0.57, "Mn 3d": 0.33, "B 2p": 0.03}}, "structure": {"cell": {"a": 5.533, "c": 2.934}, "sites": [["Cr", "4g", 0.1765, 0.6765, 0], ["Mn", "2b", 0, 0, 0.5], ["B", "4h", 0.3858, 0.8858, 0.5]], "relaxed_in": "r²SCAN", "starting_structure": "a calculated one from the Alexandria database"}, "ground_state": {"method": "r²SCAN", "program": "our DFT code", "energy_above_hull_meV_per_atom": 10, "magnetic_order": "antiferromagnetic"}, "notes_on_the_results": {"notes": ["Within 1.5 eV of the Fermi level the density of states, per eV and atom and averaged over about 0.1 eV, is highest (1.24) at +1.15 eV. Within 1.5 eV of the Fermi level it is lowest (0.31) at the Fermi level."]}, "run_times": {"this_property": ["Our DFT code, r²SCAN single point with density of states (20 atoms, 300 k-points, 1,782-point k-mesh for the density of states, spin-polarised): 55 s on 16 vCPUs (AMD EPYC)."]}}